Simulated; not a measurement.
{"reaction": "[MoO(O₂)₂(OH)(H₂O)]⁻ + H₂O₂ ⇌ [MoO(HO₂)(O₂)₂(H₂O)]⁻ + H₂O", "what": "Exchange of hydroxide, oxide or water for H₂O₂, to give Mo(VI) with 3 × peroxide, at a net charge of −1", "ligand": {"name": "peroxide", "as_a_neutral_molecule": "H₂O₂", "SMILES_without_its_movable_protons,_and_with_its_donors_numbered": "[O-:1][O-:2]"}, "about": "An equilibrium in water at 25 °C and infinite dilution, of the sort that decides what wet etches, cleans and polishes dissolve and keep in solution. A complex here has one central atom, and is given in its lowest form found, with whatever number of bound waters that has. Ions and ligands are crossed to fill series, so many of these species would really precipitate, polymerise or react further, or form too slowly to be seen, and none of that is considered.", "series": ["Exchange of hydroxide, oxide or water for H₂O₂, to give M(VI) with 3 × peroxide, at a net charge of −1", "Exchange of hydroxide, oxide or water for L, with a charge of 0, to give Mo(VI) with 3 × L, at a net charge of −1", "Exchange of hydroxide, oxide or water for H₂O₂, to give Mo(VI) with n × peroxide, at a net charge of −1", "Exchange of hydroxide, oxide or water for H₂O₂, to give Mo(VI) with 3 × peroxide, at a net charge of q"], "method": {"solvent": "There are two models of the water, both inside a continuum. The fuller one gives each solute 12 explicit outer waters, beyond any that are bound to its centre. The other has no outer waters. The continuum has no hydrogen bonds, and hydrates small or highly charged ions too weakly, so without outer waters a reaction that neutralises charge is often too favourable by many powers of ten.", "structures": "The learned potential OrbMol-v2, with a cheap continuum and corrections from DFT, searched the number of bound waters, the donors, the protons' places, the shape and the conformation. The lowest forms were then relaxed in B3LYP-D4 by PySCF, in C-PCM water with SMD's radii, with def2-SVP on H to F, def2-TZVP on heavier atoms (less the main groups' f functions), and diffuse functions on N, chalcogens and halogens. They were ranked by their free energy in ωB97M-V, the main method, less 8 kJ/mol for each bound water, which is our estimate of its gain from outer waters. The lowest was given outer waters, as were any close second and any likely form with one or two more bound waters, which may last only among outer ones. The lowest of those was then taken, by that method and the potential's vibrations, or by DFT's own where those were in doubt. It's used in every method. The model with no outer waters uses the form from which that cluster was begun, which needn't be its own lowest. Except under its clusters, a species is described below as it is with no outer waters.", "outer_waters": "The learned potential searched about 250 arrangements of the outer waters on that form, and B3LYP-D4 relaxed the whole of the likeliest cluster in which the solute keeps its protons and ligands. Its vibrations are from one-sided differences of DFT's forces, less the potential's estimate of their anharmonic error. A solute X has the chemical potential of X(H₂O)₁₂, less that of (H₂O)₁₂ at a twelfth of the liquid's concentration. One minimum so stands for the liquid's many arrangements. Bound waters may come off as it relaxes, which leaves more than 12 outer ones, and those further ones are subtracted at water's own chemical potential. The solute's conformation isn't searched again among the waters, so it may keep an inner hydrogen bond that they would really open. A free ligand, or an ion with only water's ligands, usually has the mean of two or three independent searches. Any CCSD(T) value with outer waters is ωB97M-V's, plus what CCSD(T) changes in the reaction without them, in which each proton is for this counted as H₃O⁺ less H₂O. There is none if a species has another form among the waters.", "free_energies": "All methods share the terms for nuclear motion: a rigid rotor with B3LYP-D4's unscaled harmonic vibrations, from differences of its forces, with Grimme's free-rotor entropy for modes under about 100 cm⁻¹. Small imaginary wavenumbers, which waters' nearly free turns often give, count as real. The terms include the spin's multiplicity and the symmetry number, which for a complex and its clusters is that of its donors on the nearest ideal polyhedron, halved if it's chiral and its ligand isn't. A linear complex has the whole molecule's, if that is larger. Other forms, conformers and orbital degeneracy aren't counted. Solutes are at 1 mol/L, and water is the pure liquid.", "stand_ins": "So it searched again, with a closed-shell element standing in for the centre, for the forms and outer waters of [MoO(O₂)₂(OH)]⁻, and for the forms and outer waters of [MoO(HO₂)(O₂)₂(H₂O)]⁻. DFT relaxed both results with the real element, and the second was taken if it was clearly lower or a new form.", "energies": "Final energies are single points by PySCF, in the def2-TZVPD basis with density fitting, in SMD's continuum of water at 25 °C, with SMD18's radii for Br and I and at least 2 Å for each metal. Elements past Kr have def2's scalar-relativistic core potentials, and there is no other relativity, no spin–orbit coupling and no counterpoise correction. The second continuum is C-PCM, with 1.2 times the van der Waals radii (1.32 Å for H, and at least 2.4 Å for metals) and no surface tensions. The values in a vacuum are on the same structures. There most ions with two or more negative charges don't bind their last electrons, which only the basis holds in. CCSD(T) is a composite estimate of its basis limit in a vacuum, with ωB97M-V's solvation energy added: Hartree–Fock in quadruple zeta, MP2's correlation extrapolated from triple and quadruple zeta (both by PySCF), and Psi4's DLPNO-CCSD(T) less its local MP2 in triple zeta, with its normal cut-offs, but for a tight one on pairs and looser ones on triples. The bases are jun-cc-pV(n+d)Z for H, B to F and Al to Cl, cc-pwCVnZ for the d block, and aug-cc-pwCVnZ less its highest diffuse shell for the heavier p block, with core potentials from Cu on. The d block's outer cores and the heavier p block's d shells are correlated, and other cores are frozen. On 14 small reactions of ours, the local approximation was 0.014 eV (0.6% of their mean size) from canonical CCSD(T) on average, and at most 0.04 eV (3%), and bound every complex a little too weakly. The local approximation can err more for a metal's oxo ions than for other species. On seven such reactions it was within 0.04 eV of canonical CCSD(T) for four, and off by 1.0, 2.2 and 2.3 powers of ten for the rest, the last being for HMnO₄'s pKa with no outer waters, which it puts at −2.0 against the canonical −4.3 (about 50% off). ", "water": "With outer waters, a water molecule's chemical potential is the step from (H₂O)₁₂ to (H₂O)₁₃, by the means of about 16 searches of each. Without them, it's that of one molecule in the continuum, at 55.34 mol/L.", "properties": "Charges, spins and Wiberg's bond orders are of ωB97M-V's orbitals in SMD, in intrinsic atomic orbitals that are built on the free atoms' Hartree–Fock orbitals. The frontier levels are that calculation's too, where the lowest empty one is often a diffuse state, and the dipole is about the centre of mass.", "tests": "Of 464 species that were searched again with twice the starts, 13 came out over 14 kJ/mol lower with outer waters, which is 2.5 powers of ten in a constant, and 13 as much higher. The largest fall was 25 kJ/mol. Of 925 searches of outer waters on ions that had several, 1 ended over 25 kJ/mol above their middle one, or the lower of two. Such a stray is left out, but wouldn't be noticed in a complex with a ligand, which nearly always has only one. In 189 reactions with no outer waters, ωB97M-V/def2-QZVPPD was 2.9 kJ/mol from the main method on average (4.2% of their free energies' mean size). In 189 reactions with no outer waters, ωB97M-V by Psi4 was 0.9 kJ/mol from the main method on average (1.3% of their free energies' mean size).", "runs": "The runs below include those on rival forms, whose warnings needn't apply to the forms that are used."}, "results": [{"model": "with 12 outer waters", "equation": "[MoO(O₂)₂(OH)(H₂O)]⁻ + H₂O₂ ⇌ [MoO(HO₂)(O₂)₂(H₂O)]⁻ + H₂O", "known_error": "We found too few measured constants of this sort to check it. As a rough guide, this is the check of our binding constants. Against 553 binding constants that were measured, or follow from measured constants, ωB97M-V's values with 12 outer waters were 2.5 powers of ten off on average (50% of their mean size), with a mean error of +1.8.", "scatter": "Independent searches of one solute's outer waters scatter by about 6 kJ/mol, which here is a standard deviation of about 1.5 in the value.", "log₁₀ K of exchange": {"ωB97M-V": 1.8, "PBE0-D3(BJ)": 2.1, "r²SCAN-D4": 2.7}, "agreement": "The 3 methods agree in sign, and span 0.9, or 50% of ωB97M-V's value. They share the structures and the model of the water, whose errors aren't in that spread."}, {"model": "with no outer waters", "equation": "[MoO(O₂)₂(OH)]⁻ + H₂O₂ ⇌ [MoO(HO₂)(O₂)₂(H₂O)]⁻", "known_error": "We found too few measured constants of this sort to check it. As a rough guide, this is the check of our binding constants. Against 553 binding constants that were measured, or follow from measured constants, ωB97M-V's values with no outer waters were 9.3 powers of ten off on average (185% of their mean size), with a mean error of +9.3.", "log₁₀ K of exchange": {"ωB97M-V": -1.2, "PBE0-D3(BJ)": -2.1, "r²SCAN-D4": 0.3, "LC-ωPBE-D3(BJ)": -2.4, "CCSD(T)": -1.1}, "agreement": "The 5 methods differ in sign, and span 2.7, or 225% of ωB97M-V's value. They share the structures and the model of the water, whose errors aren't in that spread.", "in_another_continuum": {"ωB97M-V in C-PCM": -0.2}}], "free_energy's_parts_kJ_per_mol": {"ωB97M-V energy in a vacuum": -30.4, "ωB97M-V SMD solvation": -2.5, "B3LYP-D4 nuclear motion, with spin and symmetry": 39.6, "total with no outer waters": 6.7, "ωB97M-V change to the model with outer waters": -17.2, "total with 12 outer waters": -10.5}, "species": [{"species": "[MoO(O₂)₂(OH)]⁻", "spin": "singlet", "coordination_number": 6, "shape": "irregular, and nearest to pentagonal pyramidal", "bonds_to_the_centre": [{"donor": "O of O₂", "B3LYP-D4_lengths_Å": [1.944, 1.946, 1.951, 1.951], "ωB97M-V_bond_orders": [0.7, 0.7, 0.68, 0.68]}, {"donor": "O", "B3LYP-D4_lengths_Å": [1.684], "ωB97M-V_bond_orders": [1.8]}, {"donor": "OH", "B3LYP-D4_lengths_Å": [1.957], "ωB97M-V_bond_orders": [0.66]}], "ωB97M-V_charges_e": {"Mo": 1.87, "O₂, on average": -0.9, "O": -0.59, "OH": -0.47}, "most_positive_proton": {"on": "O", "ωB97M-V_charge_e": 0.401, "B3LYP-D4_bond_length_Å": 0.971}, "ωB97M-V_levels_eV": {"highest filled": -9.58, "lowest empty": 0.814}, "ωB97M-V_dipole_D": 2.64, "ωB97M-V_SMD_solvation_energy_kJ_per_mol": -250.2, "CCSD_T1_diagnostic": 0.0245, "B3LYP-D4_zero_point_energy_kJ_per_mol": 73.3, "symmetry_number": 1, "searched": {"relaxations by the learned potential": 1056, "constitutions ranked by DFT": 105, "forms that DFT began to relax": 22}, "other_forms": [{"form": "[MoO(O₂)₂(OH)(H₂O)]⁻", "spin": "singlet", "shape": "pentagonal bipyramidal", "donors": {"O of O₂": 4, "OH": 1, "H₂O": 1, "O": 1}, "free_energy_above_it_with_no_outer_waters_kJ_per_mol": {"ωB97M-V": 5.7, "PBE0-D3(BJ)": 12.0, "r²SCAN-D4": 4.4, "LC-ωPBE-D3(BJ)": 10.1}}], "its_clusters_with_outer_waters": [{"its_form_in_this_cluster": {"form": "[MoO(O₂)₂(OH)(H₂O)]⁻", "spin": "singlet", "shape": "pentagonal bipyramidal", "donors": {"O of O₂": 4, "O": 1, "OH": 1, "H₂O": 1}}, "hydrogen_bonds_given_to_the_outer_waters": 3, "hydrogen_bonds_taken_from_them": 5, "ωB97M-V_charge_on_them_e": -0.12, "B3LYP-D4_bonds_to_the_centre_Å": {"O of O₂": [1.944, 1.946, 1.955, 1.986], "O": [1.683], "OH": [1.973], "H₂O": [2.537]}, "ωB97M-V_chemical_potential_less_that_with_no_outer_waters_kJ_per_mol": 16.0}]}, {"species": "H₂O₂", "spin": "singlet", "the_ligands'_movable_protons_are_on": {"O": 2}, "most_positive_proton": {"on": "O", "ωB97M-V_charge_e": 0.427, "B3LYP-D4_bond_length_Å": 0.975}, "ωB97M-V_most_negative_donor's_charge_e": -0.43, "ωB97M-V_levels_eV": {"highest filled": -11.226, "lowest empty": 1.436}, "ωB97M-V_dipole_D": 2.77, "ωB97M-V_SMD_solvation_energy_kJ_per_mol": -37.8, "CCSD_T1_diagnostic": 0.012, "B3LYP-D4_zero_point_energy_kJ_per_mol": 68.7, "symmetry_number": 2, "searched": {"relaxations by the learned potential": 88, "constitutions ranked by DFT": 1, "forms that DFT began to relax": 1}, "its_clusters_with_outer_waters": [{"hydrogen_bonds_given_to_the_outer_waters": 2, "hydrogen_bonds_taken_from_them": 3, "ωB97M-V_charge_on_them_e": 0.06, "ωB97M-V_chemical_potential_less_that_with_no_outer_waters_kJ_per_mol": 17.4}, {"hydrogen_bonds_given_to_the_outer_waters": 2, "hydrogen_bonds_taken_from_them": 3, "ωB97M-V_charge_on_them_e": 0.05, "ωB97M-V_chemical_potential_less_that_with_no_outer_waters_kJ_per_mol": 14.0}, {"hydrogen_bonds_given_to_the_outer_waters": 2, "hydrogen_bonds_taken_from_them": 3, "ωB97M-V_charge_on_them_e": 0.04, "ωB97M-V_chemical_potential_less_that_with_no_outer_waters_kJ_per_mol": 11.1}]}, {"species": "[MoO(HO₂)(O₂)₂(H₂O)]⁻", "spin": "singlet", "coordination_number": 7, "shape": "irregular, and nearest to pentagonal bipyramidal", "opposite_each_other": ["H₂O and O", "O of O₂ and O of O₂"], "bonds_to_the_centre": [{"donor": "O of O₂", "B3LYP-D4_lengths_Å": [1.946, 1.951, 1.953, 1.959], "ωB97M-V_bond_orders": [0.7, 0.68, 0.68, 0.68]}, {"donor": "O of HO₂", "B3LYP-D4_lengths_Å": [1.999], "ωB97M-V_bond_orders": [0.59]}, {"donor": "O", "B3LYP-D4_lengths_Å": [1.687], "ωB97M-V_bond_orders": [1.8]}, {"donor": "H₂O", "B3LYP-D4_lengths_Å": [2.554], "ωB97M-V_bond_orders": [0.12]}], "ωB97M-V_charges_e": {"Mo": 1.81, "O₂, on average": -0.9, "HO₂": -0.51, "H₂O": 0.08, "O": -0.57}, "the_ligands'_movable_protons_are_on": {"O": 1}, "most_positive_proton": {"on": "O", "ωB97M-V_charge_e": 0.421, "B3LYP-D4_bond_length_Å": 0.97}, "ωB97M-V_levels_eV": {"highest filled": -9.52, "lowest empty": 0.569}, "ωB97M-V_dipole_D": 6.9, "ωB97M-V_SMD_solvation_energy_kJ_per_mol": -290.5, "CCSD_T1_diagnostic": 0.023, "B3LYP-D4_zero_point_energy_kJ_per_mol": 145.9, "symmetry_number": 1, "searched": {"relaxations by the learned potential": 1320, "constitutions ranked by DFT": 132, "forms that DFT began to relax": 31}, "other_forms": [{"form": "[MoO(HO₂)(O₂)₂]⁻", "spin": "singlet", "shape": "pentagonal pyramidal", "donors": {"O of O₂": 4, "O of HO₂": 1, "O": 1}, "the_ligands'_movable_protons_are_on": {"O": 1}, "free_energy_above_it_with_no_outer_waters_kJ_per_mol": {"ωB97M-V": -6.4, "PBE0-D3(BJ)": -13.2, "r²SCAN-D4": -6.0, "LC-ωPBE-D3(BJ)": -11.0}}, {"form": "[MoO(H₂O₂)(O₂)₂(OH)]⁻", "spin": "singlet", "shape": "pentagonal bipyramidal", "donors": {"O of O₂": 4, "OH of H₂O₂": 1, "OH": 1, "O": 1}, "the_ligands'_movable_protons_are_on": {"O": 1, "O, bound to the centre": 1}, "free_energy_above_it_with_no_outer_waters_kJ_per_mol": {"ωB97M-V": 5.3, "PBE0-D3(BJ)": 4.8, "r²SCAN-D4": 9.8, "LC-ωPBE-D3(BJ)": 3.8}}], "B3LYP-D4_harmonic_wavenumbers_cm⁻¹": "56 66 138 148 156 174 184 222 231 237 252 267 291 307 404 488 508 518 546 583 623 916 932 943 975 1343 1573 3712 3764 3842", "B3LYP-D4_atoms_Å": "Mo 0.000 0.000 0.000; O 1.528 -0.758 0.962; O 1.809 0.566 0.440; O -0.551 1.852 -0.267; O -1.688 0.983 0.004; O -2.251 -1.747 0.417; O -0.922 -1.516 0.920; O -0.224 0.903 2.378; O 0.126 -0.603 -1.570; H -1.155 1.104 2.567; H 0.020 0.229 3.031; H -2.811 -1.374 1.123", "its_clusters_with_outer_waters": [{"hydrogen_bonds_given_to_the_outer_waters": 3, "hydrogen_bonds_taken_from_them": 8, "ωB97M-V_charge_on_them_e": -0.14, "B3LYP-D4_bonds_to_the_centre_Å": {"O of O₂": [1.946, 1.948, 1.96, 1.963], "O of HO₂": [2.002], "O": [1.695], "H₂O": [2.415]}, "ωB97M-V_chemical_potential_less_that_with_no_outer_waters_kJ_per_mol": 12.9}], "the_first_cluster's_B3LYP-D4_atoms_Å": "Mo 0.000 0.000 0.000; O 1.467 -0.999 0.839; O 1.857 0.345 0.476; O -0.374 1.908 -0.083; O -1.595 1.136 0.067; O -2.249 -1.757 -0.213; O -1.096 -1.558 0.616; O -0.266 0.492 2.349; O 0.108 -0.425 -1.637; H -1.230 0.537 2.591; H 0.112 -0.222 2.927; H -3.010 -1.473 0.377; O 0.523 -3.241 -2.471; H -0.265 -3.653 -2.043; H 0.383 -2.286 -2.352; O -2.083 -0.828 -3.530; H -2.454 -1.690 -3.288; H -1.285 -0.749 -2.975; O -0.106 -3.526 2.211; H -0.541 -2.905 1.580; H -0.820 -4.087 2.547; O -4.271 -0.874 1.244; H -4.815 -0.369 0.576; H -4.859 -1.545 1.622; O 0.671 2.876 3.360; H 0.545 2.826 4.319; H 0.292 2.032 3.011; O -3.340 1.224 -2.091; H -2.689 1.253 -1.355; H -3.007 0.496 -2.663; O 2.607 -3.168 -0.594; H 1.907 -3.297 -1.273; H 2.286 -2.397 -0.087; O -5.534 0.546 -0.647; H -4.772 0.774 -1.245; H -6.136 0.014 -1.190; O -2.871 0.683 3.029; H -3.049 0.346 3.920; H -3.416 0.120 2.427; O 0.711 -1.514 3.900; H 0.247 -1.578 4.748; H 0.419 -2.307 3.384; O -1.703 -4.271 -1.173; H -2.028 -3.416 -0.806; H -2.403 -4.571 -1.772; O 3.160 1.938 2.442; H 2.763 1.335 1.783; H 2.373 2.358 2.853"}], "run_times": ["a search by a learned potential (OrbMol-v2, with a cheap continuum), with single points by B3LYP-D4 in C-PCM water in PySCF, 3 runs (3 to 17 atoms): 18 to 136 s each on 8 vCPUs (AMD EPYC, Intel Xeon).", "relaxation of the likeliest forms by B3LYP-D4 in C-PCM water, in PySCF, 9 runs (11 to 15 atoms): 61 to 442 s each on 8 vCPUs (AMD EPYC, Intel Xeon).", "a search by a learned potential (OrbMol-v2, with a cheap continuum), with single points and forces by B3LYP-D4 in C-PCM water in PySCF, 2 runs (17 atoms): 414 to 444 s each on 8 vCPUs (AMD EPYC).", "a search by a learned potential (OrbMol-v2, with a cheap continuum and a closed-shell stand-in for the centre), with single points by B3LYP-D4 in C-PCM water in PySCF (17 atoms): 162 s on 8 vCPUs (Intel Xeon).", "a search by a learned potential (OrbMol-v2, with a cheap continuum and a closed-shell stand-in for the centre), with single points and forces by B3LYP-D4 in C-PCM water in PySCF, 2 runs (17 atoms): 414 to 855 s each on 8 vCPUs (AMD EPYC).", "relaxation of the likeliest forms by B3LYP-D4 in C-PCM water, in PySCF, 3 runs (3 to 8 atoms): 17 to 71 s each on 4 vCPUs (AMD EPYC).", "vibrations by B3LYP-D4 in C-PCM water, in PySCF, 5 runs (3 to 11 atoms): 5 to 324 s each on 4 vCPUs (AMD EPYC, Intel Xeon).", "def2-TZVPD single points in PySCF, in four functionals in SMD water, and in ωB97M-V also in C-PCM and a vacuum, 19 runs (3 to 15 atoms): 11 to 614 s each on 4 vCPUs (AMD EPYC, Intel Xeon).", "a search of outer waters by a learned potential (OrbMol-v2, with a cheap continuum), 7 runs (40 to 48 atoms): 629 to 979 s each on 32 vCPUs (AMD EPYC).", "relaxation with outer waters by B3LYP-D4 in C-PCM water, in PySCF, 11 runs (40 to 48 atoms): 251 to 1,305 s each on 16 vCPUs (AMD EPYC, Intel Xeon).", "a search of outer waters by a learned potential (OrbMol-v2, with a cheap continuum), with a closed-shell stand-in for the centre, 4 runs (44 to 48 atoms): 694 to 1,133 s each on 32 vCPUs (AMD EPYC, Intel Xeon).", "def2-TZVPD single points in PySCF, in three functionals in SMD water, 4 runs (44 to 48 atoms): 978 to 1,539 s each on 16 vCPUs (AMD EPYC, Intel Xeon).", "vibrations with outer waters by B3LYP-D4 in C-PCM water, in PySCF, 6 runs (40 to 48 atoms): 796 to 2,348 s each on 32 vCPUs (AMD EPYC, Intel Xeon).", "def2-TZVPD single points in PySCF, in three functionals in SMD water, 3 runs (40 atoms): 822 to 1,223 s each on 8 vCPUs (AMD EPYC).", "a search by a learned potential (OrbMol-v2, with a cheap continuum), with single points by B3LYP-D4 in C-PCM water in PySCF (18 atoms): 172 s on 16 vCPUs (AMD EPYC).", "a search by a learned potential (OrbMol-v2, with a cheap continuum), with single points and forces by B3LYP-D4 in C-PCM water in PySCF, 2 runs (18 atoms): 271 to 291 s each on 16 vCPUs (AMD EPYC).", "a search by a learned potential (OrbMol-v2, with a cheap continuum and a closed-shell stand-in for the centre), with single points by B3LYP-D4 in C-PCM water in PySCF (18 atoms): 181 s on 16 vCPUs (AMD EPYC).", "a search by a learned potential (OrbMol-v2, with a cheap continuum and a closed-shell stand-in for the centre), with single points and forces by B3LYP-D4 in C-PCM water in PySCF, 2 runs (18 atoms): 249 to 959 s each on 16 vCPUs (AMD EPYC).", "vibrations by B3LYP-D4 in C-PCM water, in PySCF, 2 runs (12 atoms): 127 to 158 s each on 16 vCPUs (AMD EPYC)."]}